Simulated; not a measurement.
{"material": "Fm-3m Ni(100) on P2₁3 PtAl(100)", "family": "joints between two conductors", "design": {"substrate": "PtAl", "film": "Ni", "fit": 1}, "method": "One abrupt interface between two stoichiometric slabs in vacuum, at 0 K, with the film strained to the substrate. Indices are on the axes of each space group's standard setting. Each crystal was relaxed beforehand in r²SCAN+rVV10 in VASP. The learned potential PET-MAD ranked its faces and endings, and with D3 chose the arrangement, and but for magnetic metals and some other magnets set the film's thinning and inner displacements and each slab's far face, which DFT holds as they are. r²SCAN+rVV10 in our DFT code (PAW, 480 eV, dipole correction) relaxed up to 6 Å on each side of the interface, and the same atoms of each slab alone, for up to three pairs of endings. The values are those of the pair with the highest work of separation less the cost of its two cuts, which is the potential's less what the bare slabs gain in DFT.", "check_against_measurements": {"summary": "The works were compared with published values for 30 pairs. The 6 pairs of solid elements, whose values rest on estimated surface energies, were 0.27 J/m² off (root mean square), but the 24 of a metal on a carbide, nitride or boride, mostly measured as liquid drops and then raised by 28% (the median by which the solid metals' calculated surface energies exceed their liquids' measured surface tensions), were 1.3 J/m² too high on average, and their differences hardly beat predicting none (1.15 against 1.26 J/m²). The work functions of 41 faces, nearly all of elements, were 0.31 eV off, and 0.11 eV too low on average. Works between other compounds, and the distance, are unchecked. About a fifth of the library was added after this comparison: most of its magnets, ordered alloys and semimetals, every crystal of over 24 atoms, and those with Pr, Nd or a noble gas.", "properties": {"work of separation": {"bar": "missed, with an error in a change of 1.18 J/m², against a bar of 0.45 and 1.44 for predicting no change", "least_change_taken_as_resolved": "1.45 J/m²"}, "contact potential": {"bar": "missed, with an error in a change of 0.41 eV, against a bar of 0.30 and 0.82 for predicting no change", "least_change_taken_as_resolved": "0.45 eV"}}}, "warnings": ["Nothing tests how far the two crystals would react in time, or whether this interface could be grown. Other faces, endings or oxygen contents can give very different values."], "substrate": {"formula": "PtAl", "space_group": "P2_13", "lattice_lengths_A": [4.869, 4.869, 4.869], "face": "(100)", "cells_in_the_ending": 1, "outer_planes_before_relaxing": "PtAl, PtAl at 0.9 Å, PtAl at 2.4 Å", "on_the_relaxed_bare_face": "each element's outermost atom lies at a depth of 0.0 Å for Al and 0.0 Å for Pt", "bare_work_function_eV": 4.56}, "film": {"formula": "Ni", "space_group": "Fm-3m", "lattice_lengths_A": [3.469, 3.469, 3.469], "face": "(100)", "cells_in_the_ending": 1, "outer_planes_before_relaxing": "Ni, Ni at 1.7 Å", "note": "The lattice lengths are the unstrained crystal's, and the bare levels the strained film's.", "bare_work_function_eV": 5.08}, "fit": "4 cells of Ni(100) on 1 of PtAl(100), with [01-1] along [010], in 23.7 Å² and 48 atoms; the film is strained by −0.8% and −0.8% in the plane and +0.8% along its normal", "values": {"work_of_separation_J_per_m2": 3.84, "shortest_distance_across_A": 2.34, "contact_potential_eV": 0.52}, "standard_errors": {}, "definitions": {"work_of_separation_J_per_m2": "The energy to part the interface into two relaxed slabs, with the film still strained.", "shortest_distance_across_A": "The shortest distance between an atom of the substrate and one of the film.", "contact_potential_eV": "The film's work function less the substrate's, on the bare faces that join."}, "search": ["the learned potential PET-MAD, with D3's dispersion, relaxed 32 placings, and has a work of separation of 4.28 J/m² for this one", "PtAl ends, before relaxing and in one cell of its face, in PtAl, PtAl at 0.9 Å, PtAl at 2.4 Å", "in the search, ferromagnetic Ni kept its bulk's structure throughout"], "other_endings": [], "bonding": "shortest distance across 2.34 Å (Ni–Al, the film's atom first); contacts within 1.17 times their covalent radii and 0.7 Å of both atoms' shortest: Ni–Al 25.3 per nm² at 2.34–2.84 Å, Ni–Pt 25.3 per nm² at 2.48–2.89 Å", "structure": {"cell_A": [[4.869, 0.0, 0.0], [0.0, 4.869, 0.0], [0.0, 0.0, 35.84]], "symbols": "Pt Al Al Pt Pt Al Al Pt Pt Al Al Pt Pt Al Al Pt Pt Al Al Pt Ni Ni Ni Ni Ni Ni Ni Ni Ni Ni Ni Ni Ni Ni Ni Ni Ni Ni Ni Ni Ni Ni Ni Ni Ni Ni Ni Ni", "substrate_atoms": 20, "positions_from_the_learned_potential_A": [[1.98, 2.85, 6.62], [4.38, 1.97, 6.57], [2.02, 0.45, 7.3], [4.45, 4.41, 7.4], [0.47, 1.95, 8.99], [2.92, 2.9, 8.93], [0.46, 4.39, 9.83], [2.89, 0.46, 9.84], [1.97, 2.9, 11.35], [4.41, 1.98, 11.36], [1.96, 0.46, 12.25], [4.39, 4.39, 12.26], [0.46, 1.93, 13.76], [2.91, 2.89, 13.83], [0.5, 4.34, 14.61], [2.89, 0.48, 14.65], [1.89, 2.73, 16.26], [4.33, 1.96, 16.69], [1.87, 0.25, 16.95], [4.33, 4.41, 16.86], [3.08, 0.95, 29.27], [4.3, 4.6, 27.52], [3.08, 0.95, 25.77], [4.3, 4.6, 24.02], [3.08, 0.95, 22.27], [4.3, 4.6, 20.53], [3.08, 0.95, 18.78], [0.65, 0.95, 29.27], [1.87, 4.6, 27.52], [0.65, 0.95, 25.77], [1.87, 4.6, 24.02], [0.65, 0.95, 22.27], [1.87, 4.6, 20.53], [0.65, 0.95, 18.78], [3.08, 3.38, 29.27], [4.3, 2.16, 27.52], [3.08, 3.38, 25.77], [4.3, 2.16, 24.02], [3.08, 3.38, 22.27], [4.3, 2.16, 20.53], [3.08, 3.38, 18.78], [0.65, 3.38, 29.27], [1.87, 2.16, 27.52], [0.65, 3.38, 25.77], [1.87, 2.16, 24.02], [0.65, 3.38, 22.27], [1.87, 2.16, 20.53], [0.65, 3.38, 18.78]], "relaxed_positions_A": [[1.98, 2.85, 6.62], [4.38, 1.97, 6.57], [2.02, 0.45, 7.3], [4.45, 4.41, 7.4], [0.47, 1.95, 8.99], [2.92, 2.9, 8.93], [0.46, 4.39, 9.83], [2.89, 0.46, 9.84], [1.97, 2.9, 11.35], [4.41, 1.98, 11.36], [1.96, 0.46, 12.24], [4.39, 4.4, 12.25], [0.47, 1.94, 13.77], [2.9, 2.89, 13.82], [0.5, 4.37, 14.62], [2.91, 0.49, 14.64], [1.9, 2.75, 16.24], [4.35, 1.95, 16.58], [1.88, 0.28, 16.96], [4.33, 4.41, 16.91], [3.08, 0.94, 29.27], [4.3, 4.59, 27.52], [3.08, 0.94, 25.77], [4.3, 4.59, 24.02], [3.08, 0.94, 22.28], [4.3, 4.58, 20.52], [3.1, 0.97, 18.83], [0.65, 0.94, 29.27], [1.86, 4.59, 27.52], [0.65, 0.94, 25.77], [1.86, 4.59, 24.02], [0.64, 0.94, 22.27], [1.86, 4.59, 20.53], [0.64, 0.98, 18.82], [3.08, 3.37, 29.27], [4.3, 2.16, 27.52], [3.08, 3.37, 25.77], [4.3, 2.16, 24.02], [3.08, 3.38, 22.28], [4.3, 2.18, 20.56], [3.04, 3.33, 18.78], [0.65, 3.37, 29.27], [1.86, 2.16, 27.52], [0.65, 3.37, 25.77], [1.86, 2.16, 24.02], [0.65, 3.38, 22.28], [1.86, 2.15, 20.54], [0.67, 3.34, 18.79]], "largest_force_eV_per_A": 0.048}, "run_times": ["structure search with the learned potential PET-MAD and D3 (48 atoms): 104 s on 16 vCPUs (AMD EPYC).", "r²SCAN+rVV10 relaxation of a slab in our DFT code, 3 runs (20 to 48 atoms): 39 to 414 s each on 16 vCPUs (Intel Xeon).", "r²SCAN+rVV10 single point of a slab in our DFT code, 3 runs (20 to 48 atoms): 28 to 693 s each on 16 vCPUs (Intel Xeon)."]}